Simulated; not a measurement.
{"formula": "V6CrAl2", "space_group": "P-3m1", "property": "magnetic ordering temperature, exchange couplings and magnons", "method": {"name": "r²SCAN linear response, with a classical Monte Carlo", "program": "The DFT code and UppASD 6.0.2"}, "notes": ["The spins are turned slightly, with all the electrons free to relax, and the energy is mapped on E = −Σ J e·e over pairs of unit vectors, so a positive J favours parallel spins.", "The model leaves out anisotropy, which can hold a collinear order against a small gain.", "The Curie–Weiss temperature is much rougher than an ordering temperature, and can have the wrong sign where couplings compete.", "A coupling's neighbours are the number of such pairs that an atom of its first site has, on average.", "An element's sites are numbered as they come in the structure.", "The remaining notes are on the crystal's structure and ground state.", "r²SCAN puts the magnetic metals Cr, Fe and Co too low in energy beside many of their compounds, so one that has been made can seem unstable, most of all where that element is among its competing phases.", "r²SCAN can give a metal moments that are too large, or that the real one lacks, and can choose the wrong order."], "caution": "The crystal's structure or ground state is in some doubt; see the notes after the results.", "structure": {"cell": {"a": 4.262, "c": 7.785}, "sites": [["V", "2c", 0, 0, 0.3138], ["V", "2d", "1/3", "2/3", 0.1027], ["V", "2d", "1/3", "2/3", 0.7793], ["Cr", "1a", 0, 0, 0], ["Al", "2d", "1/3", "2/3", 0.4383]], "relaxed_in": "r²SCAN", "starting_structure": "a calculated one from the Alexandria database"}, "values": {"neel_temperature_K": null, "mean_field_temperature_K": null, "curie_weiss_temperature_K": -792, "model_keeps_the_order": false, "magnon_bandwidth_meV": null, "mean_spins_with_what_they_induce_μB": {"V1": 0.94, "V2": 0.65, "Cr": 1.31}, "chief_couplings": [{"pair": "V1–Cr", "distance_Å": 2.44, "neighbours": 1, "spins": "opposed", "J_meV": -87.8}, {"pair": "V2–Cr", "distance_Å": 2.59, "neighbours": 2, "spins": "opposed", "J_meV": -35.7}, {"pair": "V2–Cr", "distance_Å": 2.59, "neighbours": 1, "spins": "parallel", "J_meV": -18.6}, {"pair": "V1–V1", "distance_Å": 2.9, "neighbours": 1, "spins": "opposed", "J_meV": -18.7}, {"pair": "V1–V1", "distance_Å": 4.26, "neighbours": 4, "spins": "opposed", "J_meV": 5.1}, {"pair": "V1–V1", "distance_Å": 4.26, "neighbours": 2, "spins": "parallel", "J_meV": 2.8}, {"pair": "V2–V2", "distance_Å": 2.93, "neighbours": 3, "spins": "67% opposed", "J_meV": -7.1}, {"pair": "V1–V2", "distance_Å": 2.96, "neighbours": 1, "spins": "opposed", "J_meV": -14.6}, {"pair": "V1–V2", "distance_Å": 2.96, "neighbours": 2, "spins": "parallel", "J_meV": -10.6}, {"pair": "V1–V2", "distance_Å": 4.07, "neighbours": 1, "spins": "opposed", "J_meV": -1.8}, {"pair": "V1–V2", "distance_Å": 4.07, "neighbours": 2, "spins": "parallel", "J_meV": 0.0}, {"pair": "V1–V2", "distance_Å": 5.19, "neighbours": 2, "spins": "opposed", "J_meV": -7.1}, {"pair": "V1–V2", "distance_Å": 5.19, "neighbours": 1, "spins": "opposed", "J_meV": -1.6}, {"pair": "Cr–Cr", "distance_Å": 4.26, "neighbours": 2, "spins": "parallel", "J_meV": -8.5}, {"pair": "Cr–Cr", "distance_Å": 4.26, "neighbours": 4, "spins": "opposed", "J_meV": -5.2}]}, "ground_state": {"method": "r²SCAN", "program": "dft", "energy_above_hull_meV_per_atom": 159, "magnetic_order": "antiferromagnetic"}, "notes_on_the_results": {"notes": ["In this calculation it is a metal. The moment on V3 (0.22 μB) counts as induced, and not as a spin. Induced moments are by Hirshfeld's partitioning. The spins of V2 are given the atoms' own moments, by Hirshfeld's partitioning, since the DFT code's figure for the moment that turns with each is much smaller, or of the other sign. The magnons depend on that choice, and are rough.", "All of one atom's couplings add up to: V1 +129, V2 +73.5, Cr +315 meV. In such a sum each counts as positive where it favours this order. The model fades them out between 12 and 24 Å, and each sum is of the faded ones, though the chief couplings are given whole. Pairs that the crystal's symmetry relates have different couplings in this order, which no Heisenberg model on a rigid lattice would give. One cause may be that the order strains the cell, so that the pairs' lengths differ from those listed by up to 0.14 Å. The couplings are therefore averaged for all but the magnons, and then add up to: V1 +124, V2 +42.4, Cr +262 meV. In the model, parallel spins lie 154 meV per spin above this order, with the structure held.", "Cooled in UppASD, the model ends in a spiral or canted state, 0.65 meV per spin below this order. That gain is 1.1% of the cooled state's energy. In that state the V2–Cr pairs at 2.59 Å that are opposed in this order have a mean cosine of −0.74, and the V1–V2 pairs at 2.96 Å that are parallel in this order have a mean cosine of +0.56.", "In a classical Monte Carlo (UppASD) the cooled state orders at 202 K, against 619 K in mean field. Since that state isn't the collinear order that was calculated, neither of its temperatures is given as a value. Pairs with the small moments of V1 and V2 carry 96% of the couplings. Such moments change their size as they turn, which the model leaves out, so the temperatures are rough.", "The response is on a k-mesh of 384 points, with a smearing of 0.1 eV.", "A metal's distant couplings converge slowly. In our test on 142 metals of up to 16 atoms, by the force theorem, a k-mesh 1.5 times as fine, with the couplings faded out by 36 Å, changed the mean-field temperature by a median 1%. It changed those stiffnesses and magnon speeds that we would give as values by a median 3%, and one in ten by over 14%, and it reversed the order's stability against small turns in 9 of the metals.", "The remaining notes are on the crystal's structure and ground state.", "In its magnetic order, a distortion strains the crystal by up to 2.0% and shifts atoms by up to 0.07 Å, which is averaged out in the structure that is given."]}, "run_times": {"this_property": ["r²SCAN single point (18 atoms, 60 k-points, spin-polarised, light settings): 25 s on 4 vCPUs (Intel Xeon).", "r²SCAN single point with exchange couplings (18 atoms, 384 k-points, spin-polarised): 54 min on 16 vCPUs (Intel Xeon).", "UppASD, classical Heisenberg Monte Carlo temperature scan with the model's ground state and spin waves (10 spins and 11,818 couplings per cell, supercells of some thousands of spins): 10 min on 4 vCPUs (AMD EPYC).", "Together these used 15 vCPU-hours."]}}